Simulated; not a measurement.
{"formula": "IrP2", "space_group": "P2_1/c", "property": "point defect", "of": {"defect": "As on P's site", "site": ["P", "4e", 0.3422, 0.6183, 0.1298]}, "method": {"name": "HSE06 supercell at one k-point, with the atoms held where r²SCAN left them after a search in PBEsol, and corrected for its size", "program": "VASP 6.6.1, with our DFT code for the band gap and the permittivities, and pydefect 0.10.1 for the correction"}, "notes": ["VASP then ran HSE06 on one of the defect's structures and on the perfect cell, with the atoms held. Those are the states that were stable in r²SCAN or might become so, and the hybrid hasn't tested any other charge. The valence-band top is the perfect cell's highest level, moved by r²SCAN's step from its k-point to the true top, and the gap of 1.2 eV is HSE06's by our DFT code. These values leave out spin–orbit coupling, which hardly changes the ground state's gap.", "An electron that might trap itself beside it wasn't sought. Only the nearest neighbours are listed, so longer bonds may be left out."], "structure": {"cell": {"a": 5.771, "b": 5.806, "c": 5.87, "beta": 111.32}, "sites": [["Ir", "4e", 0.2278, 0.0011, 0.2085], ["P", "4e", 0.1654, 0.1235, 0.8119], ["P", "4e", 0.3422, 0.6183, 0.1298]], "relaxed_in": "r²SCAN", "starting_structure": "a calculated one from the Materials Project"}, "values": {"host_band_gap_eV": 1.17, "stable_charges": [0], "transition_levels": []}, "ground_state": {"method": "r²SCAN", "program": "our DFT code", "energy_above_hull_meV_per_atom": 0, "magnetic_order": "none"}, "notes_on_the_results": {"notes": ["Charges from +2 to −2 were calculated, in a supercell of 72 atoms whose images lie 11.0 Å apart. There, at one mean-value k-point, away from Γ, VASP relaxed 16 defect structures with PBEsol, and then, with r²SCAN, the best at each charge that the defect held. A relaxation stops, often at its first step in the second functional, once it is predicted to gain under 4 meV more in the first or 8 meV in the second, and that gain is counted. One that runs out of steps may have up to 50 meV left. The size correction (after Kumagai and Oba) uses a static permittivity of 20 to 22 by axis. Of two sites it is on the one that is lowest at a charge of 0, by 0.21 eV in PBEsol. Its other charges were started only there, and on another site its levels may differ.", "The defect is neutral at every Fermi level, with no level found in the gap. No positive state was found to be stable in the gap. No negative state was found to be stable in the gap.", "Counting from the valence-band top, the study from r²SCAN's energies, in the same gap, has no level in the gap.", "At a charge of 0, it has 1 P at 2.29 Å and 3 Ir at 2.47 Å, where P had 1 P at 2.22 Å and 3 Ir at 2.41 Å.", "The remaining notes are on the crystal's structure and ground state.", "At its size, the gap in r²SCAN is typically 20 to 40% too narrow, by our tests, and can be under half the real one."], "on_the_method": {"known_error": "This sort of defect wasn't checked systematically, but donors' levels deeper than 0.1 eV were 0.3 eV from measured ones on average, and anion vacancies' 0.5 eV."}}, "run_times": {"this_property": ["Our DFT code, r²SCAN single point (12 atoms, 48 k-points): 7 s on 4 vCPUs (AMD EPYC).", "Our DFT code, HSE06 single point with band energies (12 atoms, 80 k-points, bands at 5 k-points): 1.7 min on 16 vCPUs (AMD EPYC).", "Our DFT code, r²SCAN single point with band energies (12 atoms, 96 k-points, bands at 4 k-points): 13 s on 4 vCPUs (AMD EPYC).", "Our DFT code, r²SCAN DFPT Γ-point phonons, permittivity and Born charges with their ground state (12 atoms, 80 k-points, further k-points of its own for the field's response): 34 s on 16 vCPUs (AMD EPYC).", "pydefect, finite-size charge corrections, 13 runs: 1 to 2 s each on 4 vCPUs (AMD EPYC), summing to 25 s.", "Its runs, timed or not, include those on the perfect crystal, and the semilocal search for the defect's structures."]}}